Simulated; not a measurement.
{"formula": "SrGd2O4", "space_group": "Pnma", "property": "magnetic ordering temperature, exchange couplings and magnons", "method": {"name": "r²SCAN fit to collinear orders' energies, with a classical Monte Carlo", "program": "The DFT code and UppASD 6.0.2", "known_error": "Our tests had too few crystals with such spins to give its error."}, "notes": ["These values belong to the calculated collinear order, which may well not be the real one, and another order would have others.", "The couplings are from the energies of collinear orders, with the relaxed crystal held. 24 runs were made, in cells of up to 56 atoms. The k-meshes have 12 to 24 points.", "The model leaves out anisotropy, which can hold a collinear order against a small gain.", "The Curie–Weiss temperature is much rougher than an ordering temperature, and can have the wrong sign where couplings compete.", "A coupling's neighbours are the number of such pairs that an atom of its first site has, on average.", "With the same couplings, quantum spins S would have mean-field and Curie–Weiss temperatures (S + 1)/S times as large as these classical ones.", "The model leaves out the spins' dipolar energy, which matters where they order at a few kelvin.", "An element's sites are numbered as they come in the structure.", "The remaining notes are on the crystal's structure and ground state.", "The gap in r²SCAN is typically 20 to 30% too narrow, by our tests.", "r²SCAN can choose the wrong magnetic order, or give one to a crystal that really has none."], "caution": "Some of these results are doubtful; see the notes after them.", "structure": {"cell": {"a": 10.131, "b": 3.47, "c": 12.054}, "sites": [["Sr", "4c", 0.2508, 0.25, 0.1487], ["Gd", "4c", 0.4176, 0.25, 0.3888], ["Gd", "4c", 0.4255, 0.25, 0.8875], ["O", "4c", 0.009, 0.25, 0.2841], ["O", "4c", 0.1302, 0.25, 0.5185], ["O", "4c", 0.2146, 0.25, 0.8195], ["O", "4c", 0.4273, 0.25, 0.5794]], "relaxed_in": "r²SCAN", "starting_structure": "a measured one from the Crystallography Open Database"}, "values": {"neel_temperature_K": null, "mean_field_temperature_K": null, "curie_weiss_temperature_K": -20, "model_keeps_the_order": false, "magnon_bandwidth_meV": null, "mean_spins_with_what_they_induce_μB": {"Gd1": 7.0, "Gd2": 7.0}, "chief_couplings": [{"pair": "Gd1–Gd1", "distance_Å": 3.47, "neighbours": 2, "spins": "parallel", "J_meV": -0.57}, {"pair": "Gd1–Gd1", "distance_Å": 3.6, "neighbours": 2, "spins": "opposed", "J_meV": -1.26}, {"pair": "Gd2–Gd2", "distance_Å": 3.47, "neighbours": 2, "spins": "parallel", "J_meV": -1.02}, {"pair": "Gd2–Gd2", "distance_Å": 3.56, "neighbours": 2, "spins": "opposed", "J_meV": -1.2}, {"pair": "Gd2–Gd2", "distance_Å": 6.05, "neighbours": 2, "spins": "parallel", "J_meV": 0.01}, {"pair": "Gd1–Gd2", "distance_Å": 3.89, "neighbours": 2, "spins": "opposed", "J_meV": -0.35}, {"pair": "Gd1–Gd2", "distance_Å": 4.08, "neighbours": 2, "spins": "opposed", "J_meV": -0.16}, {"pair": "Gd1–Gd2", "distance_Å": 5.67, "neighbours": 1, "spins": "parallel", "J_meV": -0.03}, {"pair": "Gd1–Gd2", "distance_Å": 6.01, "neighbours": 1, "spins": "parallel", "J_meV": 0.04}, {"pair": "Gd1–Gd2", "distance_Å": 6.65, "neighbours": 2, "spins": "parallel", "J_meV": 0.0}, {"pair": "Gd1–Gd2", "distance_Å": 6.94, "neighbours": 2, "spins": "parallel", "J_meV": 0.0}]}, "measured": ["Measured: Curie-Weiss temperature -6 K (orthorhombic)."], "ground_state": {"method": "r²SCAN", "program": "dft", "energy_above_hull_meV_per_atom": 0, "magnetic_order": "antiferromagnetic"}, "notes_on_the_results": {"notes": ["They are fitted to E = −Σ J e·e over pairs of unit vectors, so a positive J favours parallel spins. There are 16 couplings, out to 6.9 Å, which take in those of longer bonds. Of the couplings, 5 are too small to tell from none, and taken as none. The fit has no separate term for 4 bonds within that reach. The fit misses the energies by 0.00 meV per spin, where those energies span 3.5 meV per spin.", "All of one atom's couplings add up to: Gd1 +2.43, Gd2 +1.43 meV. In such a sum each counts as positive where it favours this order. In the model, parallel spins lie 3.5 meV per spin above this order, with the structure held.", "Cooled in UppASD, the model ends in a spiral or canted state, 0.32 meV per spin below this order. That gain is 25.0% of the cooled state's energy. In that state the Gd2–Gd2 pairs at 3.47 Å that are parallel in this order have a mean cosine of −0.35, and the Gd1–Gd1 pairs at 3.47 Å that are parallel in this order have a mean cosine of −0.35.", "In a classical Monte Carlo (UppASD) the cooled state orders at 3.6 K, against 10 K in mean field. Since that state isn't the collinear order that was calculated, neither of its temperatures is given as a value."]}, "run_times": {"this_property": ["r²SCAN single point, 7 runs (28 atoms, 24 k-points, spin-polarised): 83 s to 2.7 min each on 4 vCPUs (AMD EPYC), summing to 14 min.", "r²SCAN single point, 17 runs (spin-polarised): from 24 s (28 atoms, 24 k-points) to 2.4 min (56 atoms, 12 k-points) on 16 vCPUs, summing to 21 min.", "UppASD, classical Heisenberg Monte Carlo temperature scan with the model's ground state (8 spins and 60 couplings per cell, supercells of some thousands of spins): 90 s on 16 vCPUs (AMD EPYC).", "Together these used 6.9 vCPU-hours."]}}